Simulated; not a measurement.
{"formula": "V7Mo3Cr2", "space_group": "I4/mmm", "property": "plasma frequency and Fermi velocity", "method": {"name": "r²SCAN", "program": "The DFT code and BoltzTraP2 26.3.1", "known_error": "In our tests on 28 metals, its plasma frequencies missed the measured ones by 13% in the median and were mostly too high, most of all in the magnets Fe and FeSn, at 1.7 and 2.6 times the measured."}, "notes": ["BoltzTraP2 interpolated the bands from 2044 irreducible k-points. The sums over the Fermi surface are at 300 K, without spin–orbit coupling. The plasma frequency is Drude's, unscreened. All electrons are taken to have one mean free path λ, which isn't calculated. Correlations that make electrons heavier are left out.", "These are the figures of the magnetic order that is given, and can change much with that order.", "The remaining notes are on the crystal's structure and ground state.", "r²SCAN puts the magnetic metals Cr, Fe and Co too low in energy beside many of their compounds, so one that has been made can seem unstable, most of all where that element is among its competing phases.", "r²SCAN can give a metal moments that are too large, or that the real one lacks, and can choose the wrong order."], "structure": {"cell": {"a": 4.25, "c": 18.115}, "sites": [["V", "2a", 0, 0, 0], ["V", "4d", 0, 0.5, 0.25], ["V", "8g", 0, 0.5, 0.0852], ["Mo", "2b", 0, 0, 0.5], ["Mo", "4e", 0, 0, 0.3316], ["Cr", "4e", 0, 0, 0.1649]], "relaxed_in": "r²SCAN", "starting_structure": "a calculated one from the Alexandria database"}, "values": {"plasma_frequency_eV": 5.03, "rms_fermi_velocity_1e5_m_per_s": 3.61, "resistivity_times_mean_free_path_1e-16_ohm_m2": 7.67, "lowest_plasma_frequency_eV": 3.65, "highest_plasma_frequency_eV": 5.59, "resistivity_times_mean_free_path_along_best_axis_1e-16_ohm_m2": 6.22, "resistivity_times_mean_free_path_along_worst_axis_1e-16_ohm_m2": 14.5, "spin_polarisation_of_current_percent": 10}, "ground_state": {"method": "r²SCAN", "program": "dft", "energy_above_hull_meV_per_atom": 45, "magnetic_order": "ferrimagnetic"}, "notes_on_the_results": {"notes": ["The plasma frequency is 5.59 eV in the ab plane and 3.65 along c, with a root mean square of 5.03.", "The resistivity times λ is 6.22 × 10⁻¹⁶ Ω m² in the ab plane and 14.5 along c, with a harmonic mean of 7.67.", "The mean plasma frequency is 3.73 eV for the majority spin and 3.37 eV for the minority spin, which add in squares. In these sums the two spins have 0.53 and 0.49 states per eV and atom, with root-mean-square velocities of 3.71 and 3.49 × 10⁵ m/s. With one relaxation time, the current's spin polarisation is 10%, in favour of the majority spin."]}, "run_times": {"this_property": ["r²SCAN single point with band energies, 13 runs (12 atoms, 512 k-points, spin-polarised): from 21 s (bands at 60 k-points) to 55 s (bands at 511 k-points) on 16 vCPUs (AMD EPYC), summing to 8.8 min.", "BoltzTraP2, band interpolation and Boltzmann transport, 5 runs (12 atoms, 26 bands): from 11 s (60 irreducible k-points) to 64 s (2,044 irreducible k-points) on 4 vCPUs (AMD EPYC), summing to 2.0 min.", "Together these used 2.5 vCPU-hours."]}}